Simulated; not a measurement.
{"formula": "Pd6Pt2Al", "space_group": "C2/m", "property": "orbital make-up of the electronic states", "method": {"name": "r²SCAN, with Löwdin's projections of the states", "program": "our DFT code", "known_error": "In our tests on 61 crystals, our DFT code and VASP agreed within 0.05 eV on a centre and 1 point on a share nine times in ten, but another choice of orbitals often changes a share by 10 to 60% of itself, and typically moves a centre by 0.1 eV, or by 0.3 for an early metal's d and 0.7 for a metal's p."}, "notes": ["Our DFT code projects the states on free atoms' orbitals, made orthogonal by Löwdin's method, and our own script averages over energy, so counts and shares are approximate.", "A shell's centre is the mean energy of the middle 80% of its filled states, over all its element's atoms, and its marks are the means around their 10% and 90% points. Its count includes its share of the bonds, so a formally empty shell has one too.", "Energies are from the Fermi level, and states are counted down to −12 eV, or −17 for Al 3p. A shell may have gaps between its marks, so its centre is a mean and needn't be a level. Weight in a distant band can pull a mark far out, and the centre too.", "Densities of states are of both spins, and are converged to about 5%, except beside narrow peaks and in dips. Those at the Fermi level are averaged over about 0.1 eV, so beside a steep edge they take in its tail.", "The rest of the states lies in shells that aren't named, such as most elements' outer s, or in no orbital, as between the atoms. Most metals' empty p shells aren't projected on, so their neighbours' counts and shares take in part of that weight.", "These states are calculated without spin–orbit coupling, which would split Pt 5d."], "caution": "The crystal's structure or ground state is in some doubt; see the notes after the results.", "values": {"filled_shells": {"Pd 4d": {"electrons_per_atom": 9.3, "centre_eV": -2.75, "lower_mark_eV": -4.9, "upper_mark_eV": -0.7}, "Pt 5d": {"electrons_per_atom": 9.0, "centre_eV": -3.04, "lower_mark_eV": -5.4, "upper_mark_eV": -0.6}, "Al 3p": {"electrons_per_atom": 2.0, "centre_eV": -4.21, "lower_mark_eV": -6.7, "upper_mark_eV": -1.3}}, "states_at_the_fermi_level_per_eV_per_atom": 1.18, "mean_states_per_eV_per_atom_in_ranges_from_the_fermi_level": {"−1.5 to 0 eV": 1.47, "−0.3 to 0 eV": 1.31, "0 to 0.3 eV": 0.76, "0 to 1.5 eV": 0.41}, "shares_at_the_fermi_level_percent": {"Pd 4d": 59, "Pt 5d": 34, "Al 3p": 2, "the rest": 6}, "states_at_the_fermi_level_per_eV_per_atom_of_its_element": {"Pd 4d": 1.05, "Pt 5d": 1.79, "Al 3p": 0.17}}, "structure": {"cell": {"a": 13.956, "b": 2.814, "c": 7.015, "beta": 104.54}, "sites": [["Pd", "4i", 0.0831, 0, 0.6597], ["Pd", "4i", 0.3408, 0, 0.0071], ["Pd", "4i", 0.422, 0, 0.6914], ["Pt", "4i", 0.2491, 0, 0.3312], ["Al", "2a", 0, 0, 0]], "relaxed_in": "r²SCAN", "starting_structure": "a calculated one from the Alexandria database"}, "ground_state": {"method": "r²SCAN", "program": "our DFT code", "energy_above_hull_meV_per_atom": 39, "magnetic_order": "none"}, "notes_on_the_results": {"notes": ["Within 1.5 eV of the Fermi level the density of states, per eV and atom and averaged over about 0.1 eV, is highest (1.85) at −1.10 eV. Within 1.5 eV of the Fermi level it is lowest (0.30) at +1.40 eV.", "The remaining notes are on the crystal's structure and ground state.", "Another structure of this formula, one built by analogy with a form of MgPd₆Pt₂, in space group P4_2/mnm, lies 33 meV per atom below the crystal."]}, "run_times": {"this_property": ["Our DFT code, r²SCAN single point with density of states (9 atoms, 1,014 k-points, 5,760-point k-mesh for the density of states): 2.3 min on 16 vCPUs (Intel Xeon)."]}}